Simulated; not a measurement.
{"formula": "Rb2PoCl6", "space_group": "Fm-3m", "property": "Bader charges", "method": {"name": "r²SCAN+rVV10, with Bader's analysis of the density", "program": "our DFT code", "known_error": "In our tests on over 100 crystals, our DFT code's and VASP's mean charges of an element differed by 0.01 e in the median, and by about 0.3 e at most, in perchlorates, where our DFT code's match a calculation with all the electrons."}, "notes": ["A Bader charge is not an oxidation state: in a salt it's usually smaller, and in an alloy it also counts how the atoms share the space.", "Our own script averages the atoms' charges, and gives any maximum of the density on a bond between two like atoms of a non-metal or metalloid to those atoms.", "The values leave out spin–orbit coupling.", "The remaining notes are on the crystal's structure and ground state.", "Nearly all the compounds of Po from which the hull is built are copies of like elements' compounds, so a missing competing phase is likelier than usual.", "Without spin–orbit coupling, the gap in r²SCAN+rVV10 of a compound of Pb, Bi or Po can be far wider than the real one, as it is in PbTe and Bi₂Te₃.", "With spin–orbit coupling a gap in r²SCAN+rVV10 is usually too narrow, so it needn't be nearer the real one than the gap without."], "structure": {"cell": {"a": 10.251}, "sites": [["Rb", "8c", 0.25, 0.25, 0.25], ["Po", "4a", 0, 0, 0], ["Cl", "24e", 0.2534, 0, 0]], "relaxed_in": "r²SCAN+rVV10", "starting_structure": "a guess, made by putting other elements into another crystal's structure, with its cell estimated from like compounds, by learned potentials and a fit to DFT's volumes"}, "values": {"mean_charges_e": {"Rb": 0.89, "Po": 1.99, "Cl": -0.63}, "mean_basin_volumes_Å3": {"Rb": 28.9, "Po": 18.0, "Cl": 32.2}}, "ground_state": {"method": "r²SCAN+rVV10", "program": "our DFT code", "energy_above_hull_meV_per_atom": 0, "magnetic_order": "none"}, "run_times": {"this_property": ["Our DFT code, r²SCAN+rVV10 single point with Bader charges (9 atoms, 5×5×5 k-mesh): 15 s on 4 vCPUs (Intel Xeon)."]}}